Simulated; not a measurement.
{"formula": "BaAl4Se7", "space_group": "Pc", "property": "relaxed structure and ground state", "method": {"name": "HSEsol", "program": "dft", "in_general": "The crystal is relaxed with density functional theory in a plane-wave PAW code, using HSEsol, a hybrid of PBEsol with a quarter of exact exchange at short range, with spin. DFT starts from a learned potential's guess (PET-MAD or PET-OMat) where that lies near the starting structure, and from the starting structure too where the guess goes far. A few collinear magnetic orders are tried wherever a moment survives, and the relaxation keeps the starting symmetry unless such an order lowers it. All this is at 0 K, for perfectly ordered crystals, without zero-point energy, spin–orbit coupling, a Hubbard U or long-range dispersion forces. Here r²SCAN relaxes each crystal first and searches its magnetic orders. HSEsol then relaxes it again on a coarser k-mesh, and its energy is corrected to the usual mesh by the change that r²SCAN shows between the two. In HSE06, where we tested it, that leaves an error of about 2 meV per atom in an insulator, and up to 20 in a metal. Where both functionals give a crystal no moments and a gap of over 0.15 eV, and r²SCAN shows that the coarser mesh displaces its structure, that is corrected in the same way.", "caveats": ["HSEsol keeps HSE06's screening length, which HSE06's authors chose partly by its agreement with 13 solids' measured band gaps, and this crystal may have been among them."]}, "structure": {"cell": {"a": 7.611, "b": 6.491, "c": 14.671, "beta": 121.04}, "sites": [["Ba", "2a", 0, 0.1371, 0], ["Al", "2a", 0.0741, 0.3536, 0.3193], ["Al", "2a", 0.3318, 0.1268, 0.8233], ["Al", "2a", 0.5572, 0.3456, 0.3033], ["Al", "2a", 0.5657, 0.4806, 0.043], ["Se", "2a", 0.0046, 0.0053, 0.2722], ["Se", "2a", 0.238, 0.4083, 0.5027], ["Se", "2a", 0.2401, 0.4697, 0.7398], ["Se", "2a", 0.466, 0.0191, 0.2242], ["Se", "2a", 0.5666, 0.127, 0.0075], ["Se", "2a", 0.7461, 0.4698, 0.7372], ["Se", "2a", 0.7789, 0.3601, 0.4889]], "relaxed_in": "HSEsol", "starting_structure": "a measured one from the Crystallography Open Database", "before_relaxation": {"space_group": "Pc", "cell": {"a": 7.556, "b": 6.452, "c": 14.574, "beta": 121.23}, "sites": [["Ba", "2a", 0, 0.1407, 0], ["Al", "2a", 0.0733, 0.3463, 0.3164], ["Al", "2a", 0.3305, 0.1349, 0.8208], ["Al", "2a", 0.5577, 0.3379, 0.304], ["Al", "2a", 0.5623, 0.4901, 0.0431], ["Se", "2a", 0.0007, 0.0005, 0.2641], ["Se", "2a", 0.236, 0.3924, 0.5004], ["Se", "2a", 0.2373, 0.4784, 0.7371], ["Se", "2a", 0.472, 0.0114, 0.2268], ["Se", "2a", 0.5533, 0.1367, 0.0043], ["Se", "2a", 0.7458, 0.474, 0.7389], ["Se", "2a", 0.775, 0.353, 0.4914]]}}, "values": {"volume_Å3_per_atom": 25.87, "density_g_per_cm3": 4.27, "formation_energy_eV_per_atom": -1.266, "band_gap_eV": 3.36, "least_direct_gap_eV": 3.37, "magnetic_order": "none"}, "measured": ["Measured at 93 K: a = 7.556 Å, b = 6.452 Å, c = 14.574 Å and β = 121.23° (Mei et al., Dalton Transactions, 2011; COD 7015593). The relaxed volume is 2.2% larger. In the measured cell, the relaxed fractional coordinates put every atom within 0.11 Å of its measured place."], "notes_on_the_results": {"notes": ["Relaxed BaAl₄Se₇: space group Pc, 24 atoms in the primitive cell, 25.87 Å³ per atom, 4.27 g/cm³", "Neighbours: Ba has 11 Se at 3.36 to 4.12 Å [1 more Se at 4.26 Å]. Al1, Al2, Al3 and Al4 have 4 Se at 2.34 to 2.46 Å [AlSe₄ tetrahedron, angles 98 to 127°]. Se1, Se2 and Se4 have 2 Al at 2.34 to 2.36 Å (100 to 102° apart) and 2 Ba (1 at 3.45 to 3.49 and 1 at 3.97 to 4.12 Å). Se3 and Se6 have 3 Al at 2.41 to 2.46 Å and 1 Ba at 3.95 Å. Se5 has 2 Al at 2.35 Å (100° apart) and 1 Ba at 3.36 Å. Se7 has 2 Al at 2.35 and 2.38 Å (101° apart) and 2 Ba at 3.60 and 3.64 Å. The shortest Al–Al distance is 3.59 Å.", "Formation energy: −1.266 eV per atom, from bcc Ba (space group Im-3m), fcc Al (space group Fm-3m) and trigonal Se (space group P3_121).", "Magnetism: no moments.", "r²SCAN had relaxed the crystal to 26.81 Å³ per atom.", "Band gap (HSEsol): 3.36 eV, indirect, from the zone-boundary point k = (0, 0.5, 0) to Γ. The least direct gap is 3.37 eV, at the zone-boundary point k = (0, 0.5, 0). On this structure r²SCAN's gap is 3.01 eV, and its least direct gap is 3.03 eV. Here k is in the reciprocal axes of the conventional cell."]}, "run_times": {"this_calculation": ["The learned potential PET-MAD, first guess at the structure, which DFT may not use (24 atoms): 9 s on 4 vCPUs (AMD EPYC).", "r²SCAN single point, 3 runs (24 atoms): from 17 s (18 k-points, spin-polarised) to 26 s (64 k-points) on 16 vCPUs (AMD EPYC), summing to 61 s.", "r²SCAN single point (24 atoms, 8 k-points): 11 s on 4 vCPUs (AMD EPYC).", "r²SCAN relaxation (24 atoms, 18 k-points, 5 steps): 22 s on 16 vCPUs (AMD EPYC).", "HSEsol relaxation (24 atoms, 8 k-points, 6 steps): 9.4 min on 16 vCPUs (AMD EPYC).", "r²SCAN single point with band energies, 2 runs (24 atoms, 18 k-points): 10 s (bands at 10 k-points) and 29 s (bands at 55 k-points) on 16 vCPUs (AMD EPYC).", "HSEsol single point with band energies (24 atoms, 8 k-points, bands at 1 k-point): 1.8 min on 16 vCPUs (AMD EPYC).", "Together these used 3.6 vCPU-hours."]}}